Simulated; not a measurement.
{"material": "amorphous Hf₇₄Si₁₉Al₇ oxide", "nominal_atomic_percent": {"Al": 2.36, "Hf": 24.96, "O": 66.27, "Si": 6.41}, "how_its_cells_were_made": "The learned potential PET-MAD-S 1.6 cooled 6 melts of about 100 atoms (starting temperature 4100 to 4500 K) at 89 to 98 K/ps, with its pressure corrected to DFT's, to 45% of their starting temperature, and then to 300 K in a few ps. VASP, in r²SCAN+rVV10 without spin, then relaxed each glass's atoms and volume at 0 K. Springs kept the hot anions from pairing. So fast a quench leaves more disorder than a real glass has, and the composition may really crystallise or unmix.", "cell": "Number 1 of 6. One cell's values scatter about the glass's.", "atoms_in_the_cell": {"Al": 2, "Hf": 25, "O": 67, "Si": 7}, "structure": {"method": "A learned potential's quench, last relaxed in r²SCAN+rVV10 by our DFT code.", "cubic_cell_side_angstrom": 10.998, "positions_angstrom": {"Al": [[7.74, 0.9, 5.99], [9.55, 10.17, 1.1]], "Hf": [[5.03, 5.19, 0.24], [3.26, 8.0, 10.27], [5.56, 6.98, 5.32], [8.43, 10.42, 8.82], [10.15, 6.85, 6.25], [2.2, 6.6, 4.8], [1.12, 1.18, 1.86], [0.01, 4.09, 0.63], [10.06, 9.72, 4.46], [2.69, 3.07, 9.37], [4.78, 0.05, 9.81], [8.16, 4.93, 10.09], [0.71, 3.91, 3.93], [0.82, 9.23, 7.19], [6.47, 2.54, 8.82], [0.07, 8.52, 10.1], [2.0, 0.29, 4.68], [3.79, 3.34, 3.24], [0.21, 0.91, 9.64], [0.75, 5.67, 8.82], [7.21, 5.07, 2.79], [10.55, 7.06, 2.6], [4.58, 5.33, 7.94], [9.71, 3.06, 7.14], [9.2, 1.92, 3.51]], "O": [[2.35, 0.83, 9.29], [6.26, 7.08, 3.21], [0.53, 5.16, 2.21], [7.05, 5.34, 0.75], [6.2, 0.34, 6.36], [9.57, 9.26, 2.57], [10.12, 5.36, 10.24], [3.98, 7.29, 3.93], [2.6, 2.52, 1.91], [8.17, 6.84, 6.5], [4.35, 0.23, 0.73], [8.79, 0.99, 7.38], [1.36, 7.52, 3.33], [9.95, 9.11, 6.46], [4.3, 6.36, 9.66], [2.7, 9.15, 0.79], [5.65, 3.69, 7.08], [6.47, 5.01, 4.89], [7.88, 6.62, 9.19], [7.6, 2.67, 5.76], [3.96, 6.08, 6.11], [2.94, 2.38, 7.35], [0.04, 0.43, 3.51], [3.75, 3.84, 10.79], [8.61, 0.27, 4.62], [10.61, 10.21, 8.72], [1.61, 0.17, 6.81], [10.79, 2.72, 2.43], [10.61, 7.5, 8.39], [6.03, 4.49, 9.46], [0.21, 10.69, 0.5], [0.33, 5.56, 4.96], [8.95, 9.52, 10.56], [1.92, 2.26, 4.35], [3.87, 10.94, 5.12], [8.78, 0.87, 1.53], [5.92, 6.79, 7.43], [9.2, 1.15, 10.04], [1.49, 6.95, 10.16], [4.08, 10.79, 7.64], [10.19, 2.92, 5.07], [7.81, 3.16, 3.02], [10.4, 4.97, 7.33], [8.98, 5.76, 2.75], [5.07, 4.48, 2.24], [1.31, 7.34, 6.54], [4.74, 9.14, 9.68], [2.62, 4.75, 3.99], [6.67, 0.4, 9.21], [2.58, 10.89, 2.69], [1.01, 9.58, 5.08], [1.28, 4.28, 10.14], [5.12, 2.74, 4.61], [8.3, 3.55, 8.53], [4.4, 7.0, 1.16], [4.61, 2.05, 9.22], [7.49, 8.93, 7.99], [9.85, 7.69, 4.45], [2.62, 4.83, 8.19], [0.14, 2.37, 8.29], [10.57, 7.74, 0.78], [6.97, 2.38, 10.83], [9.13, 3.37, 0.44], [5.3, 8.89, 5.89], [4.78, 9.27, 2.44], [0.76, 2.17, 0.11], [1.89, 9.07, 8.99]], "Si": [[8.44, 1.91, 0.27], [4.92, 10.41, 6.2], [6.19, 3.51, 5.54], [2.79, 0.85, 7.67], [3.63, 10.12, 1.68], [4.84, 7.64, 2.58], [7.41, 7.34, 7.85]]}}, "density": {"method": "The volume that VASP's r²SCAN+rVV10 gave after the learned potential's quench.", "known_error": "It was 4% from the measured density (root mean square) in 45 oxide glasses and dense films.", "g_per_cm3": 7.22}, "thermal_conductivity": {"method": "Calculated by the harmonic theory of Allen and Feldman, in r²SCAN+rVV10 without spin, by our plane-wave PAW DFT code. That relaxed the cell's atoms again at its volume, to 0.003 eV/Å, and found its force constants by perturbation theory, at 500 eV and Γ. They were interpolated to 4×4×4 wavevectors, with the long-ranged forces of the Born charges. A mode's diffusivity sums its couplings to the others by the heat flux, and we gave that sum's delta function a Gaussian's standard deviation of 1.2 meV, which is four spacings of the lower half of the modes. The modes have Bose–Einstein statistics, and the structure is frozen at every temperature. Anharmonicity, the long free paths of sound waves, any electrons' heat and a film's interfaces are left out.", "known_error": "It usually reads low, and it failed its check on films. For about 55 bulk oxide glasses at room temperature, it gave a median 0.8 of the measured value, and 0.65 to 1.1 for eight in ten. About a quarter of those were measured as diffusivities, which we multiplied by our own heat capacities. For 19 oxide and nitride films the median was 0.8 too, but that range was 0.5 to 1.6, and it predicted the changes between one laboratory's films no better than assuming none. In–Zn and In–Ga–Zn oxides read 0.45 to 0.75, and no oxide of Hf or Zr could be checked. Other temperatures are nearly unchecked, and the cold values can be much lower still, as Si₃N₄'s was at 100 K.", "cautions": ["Some of these results are doubtful; see the notes after them."], "at_300_k_w_per_m_k": 0.675, "along_x_y_and_z_at_300_k_w_per_m_k": [0.617, 0.705, 0.702], "by_temperature_w_per_m_k": {"100 K": 0.346, "150 K": 0.465, "200 K": 0.556, "250 K": 0.624, "300 K": 0.675, "400 K": 0.74, "500 K": 0.779, "600 K": 0.802}, "notes_on_the_results": {"cautions": ["In this cell, some interpolated modes away from Γ are imaginary, and are left out."]}}, "dielectric_response": {"method": "Perturbation theory in r²SCAN+rVV10 by our DFT code, on a shifted 2×2×2 mesh, with the ions' part from the harmonic modes at Γ. One soft mode can dominate that part in a cell.", "known_error": "These weren't themselves checked against measurements. In 356 oxide cells both constants were a median 2% above those of a method in VASP, whose static constant erred by about 25% against measured oxides. That one was 1.6 to 1.8 times too high for five of nine films with much La or Zr, and only 0.4 to 0.6 of the four highest measured constants, those of Nb₂O₅, SrTa₂O₆, LaLuO₃ and a bismuth borate.", "electronic_dielectric_constant": 3.64, "static_dielectric_constant": 15.4, "mean_born_charges_e": {"Al": 2.83, "Hf": 4.79, "O": -2.25, "Si": 3.56}}, "run_times": ["r²SCAN+rVV10 relaxation, perturbation theory with a field and Allen–Feldman sums in our DFT code (101 atoms): 860 s on 16 vCPUs (AMD EPYC)."]}